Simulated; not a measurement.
{"formula": "PtIr5S8", "space_group": "F-43m", "property": "relaxed structure and formation energy", "method": {"name": "r²SCAN", "program": "dft", "known_error": "On compounds other than oxides and halides in our tests, it missed measured formation enthalpies by 0.06 eV per atom and volumes by 1.6% on average. Its competing phases and elements may have used any of our builds. Put on one zero, their energies agreed within 0.13 meV per atom in nine of ten, but about one magnetic run in fifty ended in another state."}, "notes": ["A learned potential took the relaxation's first steps, and DFT finished it. No distortion of lower symmetry was looked for, except any that an order of spins or orbitals brings, so the crystal may be unstable against one.", "The values with spin–orbit coupling rest on a further run, with no atom moved. All the others leave it out.", "The hull is built from a list of measured and predicted phases of these elements, in the same method. Most of those were relaxed by a learned potential and then loosely by DFT, which in a few left the potential's cell as it was.", "In our tests the cohesive energies of 22 transition metals missed by 0.4 eV per atom on average, and a compound carries its elements' errors in proportion.", "The states at the Fermi level are averaged over about 0.1 eV.", "A label such as Ir1 counts that element's sites, in the structure's order.", "The formation energy is relative to fcc Pt, fcc Ir and orthorhombic S₈.", "Our list of phases has no other structure of this formula, so none was compared."], "values": {"formation_energy_eV_per_atom": -0.377, "energy_above_hull_meV_per_atom": 121, "cohesive_energy_eV_per_atom": 5.02, "band_gap_eV": 0.0, "states_at_fermi_level_per_eV_per_atom": 0.61, "unenhanced_sommerfeld_coefficient_mJ_per_K2_per_mol_of_atoms": 1.45, "density_g_per_cm3": 9.79, "volume_Å3_per_atom": 17.11, "magnetic_order": "none", "list_of_orders": [{"order": "parallel spins (0.1 μB on Ir)", "energy_meV_per_magnetic_atom": 0}, {"order": "spins opposed in 2/3 of the Ir1–Ir1 pairs at 6.97 Å (0.3 μB on Ir)", "energy_meV_per_magnetic_atom": 15.9}], "formation_energy_with_spin_orbit_eV_per_atom": -0.376, "band_gap_with_spin_orbit_eV": 0.0, "states_at_fermi_level_with_spin_orbit_per_eV_per_atom": 0.53, "dimensions_of_bonding": 3, "is_polar": false, "nearest_neighbours_Å": {"Ir–S": 2.28, "Pt–S": 2.32}, "neighbours": {"Pt": "4 S at 2.32 Å [PtS₄ tetrahedron]", "Ir1": "4 S at 2.28 Å [IrS₄ tetrahedron]", "Ir2": "6 S (3 at 2.35 and 3 at 2.39 Å) [IrS₆ octahedron, angles 85 to 95°]", "S1": "4 Ir (1 at 2.28 and 3 at 2.39 Å)", "S2": "1 Pt at 2.32 Å and 3 Ir at 2.35 Å"}, "shortest_distances_of_other_pairs_Å": {"Ir–Ir": 3.46}, "lowest_mixture_of_other_formulas": [{"formula": "Ir2S3", "space_group": "Pbcn", "share_of_atoms": 0.833, "formation_energy_eV_per_atom": -0.505, "structure_is_from": "the Materials Project"}, {"formula": "PtS", "space_group": "P4_2/mmc", "share_of_atoms": 0.143, "formation_energy_eV_per_atom": -0.546, "structure_is_from": "the Materials Project"}, {"formula": "Ir", "share_of_atoms": 0.024}], "energy_above_that_mixture_meV_per_atom": 121}, "structure": {"cell": {"a": 9.858}, "sites": [["Pt", "4a", 0, 0, 0], ["Ir", "4c", 0.25, 0.25, 0.25], ["Ir", "16e", 0.626, 0.626, 0.626], ["S", "16e", 0.3838, 0.3838, 0.3838], ["S", "16e", 0.8643, 0.8643, 0.8643]], "relaxed_in": "r²SCAN", "before_relaxation": {"source": "a guess, made by putting other elements into a known structure and scaling its cell", "space_group": "F-43m", "cell": {"a": 9.918}, "sites": [["Pt", "4a", 0, 0, 0], ["Ir", "4c", 0.25, 0.25, 0.25], ["Ir", "16e", 0.6256, 0.6256, 0.6256], ["S", "16e", 0.3858, 0.3858, 0.3858], ["S", "16e", 0.865, 0.865, 0.865]]}}, "notes_on_the_results": {"notes": ["Through its 4 S, Pt shares corners with 12 Ir. Through its 4 S, Ir1 shares corners with 12 Ir (Ir–S–Ir 122°). Through its 6 S, Ir2 shares edges with 6 Ir, and corners with 3 Pt and 3 Ir (Ir–S–Ir 122°).", "This is the lowest state found from 12 collinear starts. The list's distances and energies, per magnetic atom, are from rougher runs with fewer k-points, on one structure close to the final one. With the two compared states relaxed and with the full k-points, this state lies 0.4 meV per magnetic atom below the state without moments. The atoms that count as magnetic here are 1/5 of the Ir."]}, "run_times": {"relaxation_and_ground_state": ["The learned potential PET-MAD, first guess at the structure, which DFT may not use (14 atoms): 10 s on 4 vCPUs (Intel Xeon).", "r²SCAN single point, 17 runs (14 atoms): from 7 s (5×5×5 k-mesh, light settings) to 32 s (7×7×7 k-mesh, spin-polarised) on 4 vCPUs (AMD EPYC), summing to 4.7 min.", "r²SCAN single point, 3 runs (28 atoms, 64 k-points, spin-polarised, light settings): 19 to 43 s each on 16 vCPUs (AMD EPYC), summing to 85 s.", "r²SCAN relaxation, 8 runs: from 8 s (14 atoms, 6×6×6 k-mesh, 3 steps) to 2.9 min (28 atoms, 96 k-points, spin-polarised, 11 steps) on 16 vCPUs (AMD EPYC), summing to 7.1 min.", "r²SCAN single point, 2 runs (64 k-points, spin-polarised, light settings): 69 s (28 atoms) and 16 min (56 atoms) on 16 vCPUs (AMD EPYC).", "r²SCAN single point with band energies (14 atoms, 192 k-points, bands at 106 k-points): 17 s on 16 vCPUs (AMD EPYC).", "r²SCAN single point with density of states (14 atoms, 75 k-points, 600-point k-mesh for the density of states): 24 s on 4 vCPUs (AMD EPYC).", "r²SCAN+SOC single point with density of states (14 atoms, 75 k-points, 600-point k-mesh for the density of states): 27 s on 16 vCPUs (AMD EPYC).", "Together these used 7.5 vCPU-hours."]}}